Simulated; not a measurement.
{"formula": "CsLi(NH2)2", "space_group": "P6_222", "property": "electric field gradients and quadrupole couplings", "method": {"name": "r²SCAN", "program": "dft", "known_error": "In our tests on 74 crystals, 83 quadrupole couplings of various elements lay typically 10% from the measured ones, and within 25% four times in five, though small ones can be far off."}, "notes": ["The gradients are for atoms at rest. Vzz is the tensor's principal value of largest size. A coupling is the size of eQVzz/h, for the isotope's tabulated quadrupole moment Q (Stone, IAEA, INDC(NDS)-0833, 2021).", "Our tests had no ²H, and no ¹⁴N in a molecule. Where water or a CH₃, NH₃ or NH₄ group turns, a measured coupling is an average, and can be far smaller.", "The remaining notes are on the crystal's structure and ground state.", "The gap in r²SCAN is typically 20 to 30% too narrow, by our tests."], "structure": {"cell": {"a": 6.319, "c": 8.3}, "sites": [["Cs", "3c", 0.5, 0, 0], ["Li", "3b", 0, 0, 0.5], ["N", "6i", 0.1439, 0.2878, 0], ["H", "12k", 0.0957, 0.4039, 0.052]], "relaxed_in": "r²SCAN", "starting_structure": "a calculated one from the Materials Project"}, "values": {"sites": {"Cs": {"Vzz_1e21_V_per_m2": 12.1, "asymmetry": 0.14, "isotope": "133Cs", "quadrupole_coupling_size_MHz": 1.0, "highest_NQR_line_MHz": 0.214}, "Li": {"Vzz_1e21_V_per_m2": 0.152, "asymmetry": 0.58, "isotope": "7Li", "quadrupole_coupling_size_MHz": 0.147, "highest_NQR_line_MHz": 0.078}, "N": {"Vzz_1e21_V_per_m2": -7.83, "asymmetry": 0.74, "Vzz_axis": "at 89° to the line to its nearest atom, an H", "isotope": "14N", "quadrupole_coupling_size_MHz": 3.87, "highest_NQR_line_MHz": 3.62}, "H": {"Vzz_1e21_V_per_m2": 3.91, "asymmetry": 0.12, "isotope": "2H", "quadrupole_coupling_size_MHz": 0.27, "highest_NQR_line_MHz": 0.211}}}, "ground_state": {"method": "r²SCAN", "program": "dft", "energy_above_hull_meV_per_atom": 0, "magnetic_order": "none"}, "notes_on_the_results": {"notes": ["By Löwdin's projections, N's p orbital along the axis of Vzz holds 1.76 electrons, and the two across it 1.36 each on average. These counts move charge from anions to cations, so they compare only between sites with like neighbours, and to about 0.03 electron. In our tests such counts followed large changes of a gradient, but not always those of about 10%."]}, "run_times": {"this_property": ["r²SCAN single point with electric field gradients (24 atoms, 180 k-points): 11 s on 4 vCPUs (AMD EPYC).", "r²SCAN single point (24 atoms, 180 k-points): 15 s on 4 vCPUs (AMD EPYC).", "Together these used 1.7 vCPU-minutes."]}}